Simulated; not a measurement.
{"formula": "GeSe", "space_group": "Pmmn", "property": "effective masses", "method": {"name": "r²SCAN without spin–orbit coupling or phonons, as the bare bands' conductivity masses, averaged over each edge's carriers at 300 K", "program": "The DFT code and BoltzTraP2 26.3.1"}, "notes": ["The layers lie in the ab plane.", "A carrier's mass is the harmonic mean over directions.", "The distance to the next band is the least at one k-point, among the states within 0.1 eV of the edge.", "Coordinates of k are in the reciprocal axes of the conventional cell."], "caution": "Some of these results are doubtful; see the notes after them.", "structure": {"origin_choice": 2, "cell": {"a": 3.895, "b": 5.701, "c": 4.275}, "sites": [["Ge", "2a", 0.25, 0.25, 0.1815], ["Se", "2b", 0.25, 0.75, 0.2195]], "relaxed_in": "r²SCAN", "starting_structure": "a calculated one from the Alexandria database"}, "values": {"electron_mass_mₑ": 0.19, "electron_masses_by_direction_mₑ": {"along b": 0.096, "along a": 0.33, "along c": 0.44}, "electron_mass_within_layers_mₑ": 0.15, "electron_density_of_states_mass_mₑ": 0.62, "effective_density_of_conduction_states_at_300_K_per_cm3": 1.2e+19, "conduction_bottom_at": "near k = (0, 0.44, 0.5)", "distance_to_the_next_conduction_band_eV": 0.0, "hole_mass_mₑ": 0.11, "hole_masses_by_direction_mₑ": {"along b": 0.068, "along c": 0.14, "along a": 0.18}, "hole_mass_within_layers_mₑ": 0.098, "hole_density_of_states_mass_mₑ": 0.18, "effective_density_of_valence_states_at_300_K_per_cm3": 1.9e+18, "valence_top_at": "near k = (0, 0.42, 0.5)", "distance_to_the_next_valence_band_eV": 0.49}, "ground_state": {"method": "r²SCAN", "program": "dft", "energy_above_hull_meV_per_atom": 85, "magnetic_order": "none"}, "notes_on_the_results": {"notes": ["The gap of these bands, 0.25 eV, is well under HSE06's with spin–orbit coupling, 0.42, so a light band's mass is probably too light.", "A check of the slopes at some points suggests that the interpolation makes the electrons about 11% too heavy.", "The remaining notes are on the crystal's structure and ground state.", "Another structure of this formula, one from Alexandria in space group R-3m, lies 82 meV per atom below the crystal.", "Another structure of this formula, a measured one (COD 1528768) in space group Pnma, lies 49 meV per atom below the crystal.", "In r²SCAN, a gap as narrow as this crystal's is often half the real one, or less."], "on_the_method": {"known_error": "These bands' gap is far from HSE06's, which our tests don't cover, and a light band's mass can then be off by a factor of two or more."}}, "run_times": {"this_property": ["r²SCAN single point with band energies, 6 runs (4 atoms, 240 k-points): from 7 s (bands at 105 k-points) to 11 s (bands at 320 k-points) on 4 vCPUs (AMD EPYC), summing to 57 s.", "BoltzTraP2, band interpolation and Boltzmann transport (4 atoms, 5 bands, 581 irreducible k-points): 8 s on 4 vCPUs (AMD EPYC).", "Together these used 4.3 vCPU-minutes."]}}